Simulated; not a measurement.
{"material": "amorphous Si₁O₁.₇₁N₀.₁₉ on GaN", "family": "amorphous insulators on GaN and silicon carbide", "design": {"channel": "GaN", "host": "Si", "guest": "Si", "share": 0.1, "nitrogen": 0.1}, "what": "one periodic stack of amorphous Si₁O₁.₇₁N₀.₁₉ and GaN(0001), with two interfaces", "formula": "Ga120H18N130O80Si43", "method": "Quenched from the melt with the learned potential PET-MAD, and partly relaxed in r²SCAN with the channel's inner planes held. The barriers use this stack's line-up, HSE06 edges for the channel, and dielectric-dependent PBE0 edges for the vibrating glass. The channel is two mirrored halves, whose backs are capped with hydrogen and face each other across a gap.", "check_against_measurements": {"summary": "Barriers for holes were compared with 18 photoemission values from three groups, mostly of simple oxides on GaN. A change of insulator within one group's values was 0.63 eV off, against 1.03 eV for predicting no change, but among the metal oxides alone it was hardly better than predicting no change. Barriers for electrons failed the same check (1.6 eV off, no better than no change), and oxynitrides, the interface's own dipole and the other properties are unchecked.", "properties": {"barrier for holes": {"bar": "missed, with an error in a change of 0.63 eV, where 0.5 was allowed and predicting no change gives 1.03", "least_change_taken_as_resolved": "0.65 eV"}}, "failed": {"barrier for electrons": "an error in a change of 1.63 eV, against a bar of 0.50 and 1.60 for predicting no change"}}, "known_limit": "Against 12 measured cases on GaN and SiC, ten of this method's conduction edges were within about 0.8 eV, as often high as low. MgO's was about 3 eV too low, and that of an oxide of Al and Ti 1.5 eV too high. So a change in the barrier for electrons between insulators was no better than predicting none.", "caveats": ["By our own rule, a cell is partly crystallised if its cations' strongest Bragg peak is over half a perfect crystal's. Glassy ones have 0.15 to 0.4 of it, and some lie between.", "The hybrid's gaps of these glasses can miss those of real films by about 2 eV either way. Silica's is 9.9 eV against a measured 8.9 (Afanas'ev and Stesmans, 2000), and MgO's barriers on GaN are 2.3 eV for holes and 0.1 for electrons, against a measured 1.2 and 2.8 (Supardan and colleagues, 2019)."], "against_photoemission": "This very pair wasn't compared. In the check's SiO₂ on GaN, the barrier for holes is within 0.1 eV of the median of 2 series of measurements (whose values span 1.2 eV). Nitrogen moves the valence edge, and this design may miss by another amount.", "quench_ps": 13.8, "partly_crystallised": false, "strongest_bragg_peak_of_the_cations": 0.235, "barriers_ev": {"electrons": 4.615, "holes": 0.777}, "r2scan_gap_at_one_k_point_ev": 0.045, "largest_force_left_ev_angstrom": 0.099, "structure_from_learned_potential": {"lattice_angstrom": [[9.567, 5.524, 0.0], [-9.567, 5.524, 0.0], [0.0, 0.0, 47.174]], "sites_fractional": [["Ga", 0.9959, 0.4934, 0.6009], ["Ga", 0.1646, 0.8326, 0.5961], ["Ga", 0.9983, 0.9961, 0.5958], ["Ga", 0.1572, 0.3295, 0.5899], ["Ga", 0.3353, 0.6702, 0.5895], ["Ga", 0.3266, 0.1622, 0.5884], ["Ga", 0.4969, 0.5002, 0.5916], ["Ga", 0.6644, 0.8273, 0.6], ["Ga", 0.4944, 0.9939, 0.5927], ["Ga", 0.6683, 0.3399, 0.5935], ["Ga", 0.8377, 0.6675, 0.5976], ["Ga", 0.8302, 0.1611, 0.5971], ["N", 0.1637, 0.6615, 0.5835], ["N", 0.3288, 0.9984, 0.5797], ["N", 0.1626, 0.1642, 0.5797], ["N", 0.3318, 0.5002, 0.58], ["N", 0.5055, 0.831, 0.5804], ["N", 0.4939, 0.3319, 0.5812], ["N", 0.666, 0.6636, 0.5832], ["N", 0.8278, 0.9924, 0.583], ["N", 0.6623, 0.166, 0.5828], ["N", 0.8411, 0.5047, 0.5813], ["N", 0.9996, 0.832, 0.5801], ["N", 0.9882, 0.3299, 0.5808], ["Ga", 0.1633, 0.6651, 0.5404], ["Ga", 0.3318, 0.998, 0.5386], ["Ga", 0.1642, 0.1648, 0.5384], ["Ga", 0.3334, 0.4998, 0.5382], ["Ga", 0.5028, 0.8336, 0.5391], ["Ga", 0.5006, 0.3337, 0.5386], ["Ga", 0.6693, 0.6686, 0.5407], ["Ga", 0.8325, 0.9985, 0.5411], ["Ga", 0.6674, 0.167, 0.5404], ["Ga", 0.8367, 0.5029, 0.5405], ["Ga", 0.9996, 0.8331, 0.5401], ["Ga", 0.9957, 0.3335, 0.5399], ["N", 0.0, 0.5, 0.5261], ["N", 0.1667, 0.8333, 0.5261], ["N", 0.0, 0.0, 0.5261], ["N", 0.1667, 0.3333, 0.5261], ["N", 0.3333, 0.6667, 0.5261], ["N", 0.3333, 0.1667, 0.5261], ["N", 0.5, 0.5, 0.5261], ["N", 0.6667, 0.8333, 0.5261], ["N", 0.5, 0.0, 0.5261], ["N", 0.6667, 0.3333, 0.5261], ["N", 0.8333, 0.6667, 0.5261], ["N", 0.8333, 0.1667, 0.5261], ["Ga", 0.0, 0.5, 0.4847], ["Ga", 0.1667, 0.8333, 0.4847], ["Ga", 0.0, 0.0, 0.4847], ["Ga", 0.1667, 0.3333, 0.4847], ["Ga", 0.3333, 0.6667, 0.4847], ["Ga", 0.3333, 0.1667, 0.4847], ["Ga", 0.5, 0.5, 0.4847], ["Ga", 0.6667, 0.8333, 0.4847], ["Ga", 0.5, 0.0, 0.4847], ["Ga", 0.6667, 0.3333, 0.4847], ["Ga", 0.8333, 0.6667, 0.4847], ["Ga", 0.8333, 0.1667, 0.4847], ["N", 0.1667, 0.6667, 0.4711], ["N", 0.3333, 1.0, 0.4711], ["N", 0.1667, 0.1667, 0.4711], ["N", 0.3333, 0.5, 0.4711], ["N", 0.5, 0.8333, 0.4711], ["N", 0.5, 0.3333, 0.4711], ["N", 0.6667, 0.6667, 0.4711], ["N", 0.8333, 1.0, 0.4711], ["N", 0.6667, 0.1667, 0.4711], ["N", 0.8333, 0.5, 0.4711], ["N", 0.0, 0.8333, 0.4711], ["N", 1.0, 0.3333, 0.4711], ["Ga", 0.1667, 0.6667, 0.4296], ["Ga", 0.3333, 1.0, 0.4296], ["Ga", 0.1667, 0.1667, 0.4296], ["Ga", 0.3333, 0.5, 0.4296], ["Ga", 0.5, 0.8333, 0.4296], ["Ga", 0.5, 0.3333, 0.4296], ["Ga", 0.6667, 0.6667, 0.4296], ["Ga", 0.8333, 1.0, 0.4296], ["Ga", 0.6667, 0.1667, 0.4296], ["Ga", 0.8333, 0.5, 0.4296], ["Ga", 0.0, 0.8333, 0.4296], ["Ga", 1.0, 0.3333, 0.4296], ["N", 0.0, 0.5, 0.416], ["N", 0.1667, 0.8333, 0.416], ["N", 0.0, 0.0, 0.416], ["N", 0.1667, 0.3333, 0.416], ["N", 0.3333, 0.6667, 0.416], ["N", 0.3333, 0.1667, 0.416], ["N", 0.5, 0.5, 0.416], ["N", 0.6667, 0.8333, 0.416], ["N", 0.5, 0.0, 0.416], ["N", 0.6667, 0.3333, 0.416], ["N", 0.8333, 0.6667, 0.416], ["N", 0.8333, 0.1667, 0.416], ["Ga", 0.0, 0.5, 0.3745], ["Ga", 0.1667, 0.8333, 0.3745], ["Ga", 0.0, 0.0, 0.3745], ["Ga", 0.1667, 0.3333, 0.3745], ["Ga", 0.3333, 0.6667, 0.3745], ["Ga", 0.3333, 0.1667, 0.3745], ["Ga", 0.5, 0.5, 0.3745], ["Ga", 0.6667, 0.8333, 0.3745], ["Ga", 0.5, 0.0, 0.3745], ["Ga", 0.6667, 0.3333, 0.3745], ["Ga", 0.8333, 0.6667, 0.3745], ["Ga", 0.8333, 0.1667, 0.3745], ["N", 0.1667, 0.6667, 0.361], ["N", 0.3333, 1.0, 0.361], ["N", 0.1667, 0.1667, 0.361], ["N", 0.3333, 0.5, 0.361], ["N", 0.5, 0.8333, 0.361], ["N", 0.5, 0.3333, 0.361], ["N", 0.6667, 0.6667, 0.361], ["N", 0.8333, 1.0, 0.361], ["N", 0.6667, 0.1667, 0.361], ["N", 0.8333, 0.5, 0.361], ["N", 0.0, 0.8333, 0.361], ["N", 1.0, 0.3333, 0.361], ["H", 0.3333, 1.0, 0.3394], ["H", 0.1667, 0.1667, 0.3394], ["H", 0.3333, 0.5, 0.3394], ["H", 0.5, 0.8333, 0.3394], ["H", 0.6667, 0.6667, 0.3394], ["H", 0.6667, 0.1667, 0.3394], ["H", 0.8333, 0.5, 0.3394], ["H", 0.0, 0.8333, 0.3394], ["H", 1.0, 0.3333, 0.3394], ["Ga", 0.9983, 0.4982, 0.0058], ["Ga", 0.1771, 0.836, 0.999], ["Ga", 0.0046, 0.9936, 0.9974], ["Ga", 0.17, 0.3356, 0.0001], ["Ga", 0.3337, 0.6619, 0.0048], ["Ga", 0.3323, 0.1665, 0.0018], ["Ga", 0.5022, 0.5013, 0.0017], ["Ga", 0.6687, 0.8349, 0.0069], ["Ga", 0.5035, 0.0019, 0.0024], ["Ga", 0.6615, 0.3231, 0.0005], ["Ga", 0.8295, 0.6678, 0.9972], ["Ga", 0.8391, 0.1692, 0.9991], ["N", 0.166, 0.665, 0.014], ["N", 0.3392, 0.0032, 0.0155], ["N", 0.1607, 0.1651, 0.0134], ["N", 0.3361, 0.4979, 0.0157], ["N", 0.5007, 0.8332, 0.0151], ["N", 0.501, 0.335, 0.0138], ["N", 0.6674, 0.6681, 0.0151], ["N", 0.8387, 0.0009, 0.0122], ["N", 0.6735, 0.1636, 0.0149], ["N", 0.829, 0.4979, 0.0112], ["N", 0.003, 0.826, 0.0123], ["N", 0.0029, 0.3344, 0.0141], ["Ga", 0.1667, 0.6681, 0.0561], ["Ga", 0.3338, 0.0006, 0.0559], ["Ga", 0.1653, 0.1661, 0.0548], ["Ga", 0.3335, 0.4985, 0.0563], ["Ga", 0.4998, 0.8342, 0.0568], ["Ga", 0.4996, 0.333, 0.0554], ["Ga", 0.6668, 0.6655, 0.0563], ["Ga", 0.8365, 0.0022, 0.0551], ["Ga", 0.6679, 0.1663, 0.0557], ["Ga", 0.8313, 0.5001, 0.055], ["Ga", 0.0005, 0.8324, 0.0541], ["Ga", 0.0007, 0.3323, 0.0558], ["N", 0.0, 0.5, 0.0686], ["N", 0.1667, 0.8333, 0.0686], ["N", 0.0, 0.0, 0.0686], ["N", 0.1667, 0.3333, 0.0686], ["N", 0.3333, 0.6667, 0.0686], ["N", 0.3333, 0.1667, 0.0686], ["N", 0.5, 0.5, 0.0686], ["N", 0.6667, 0.8333, 0.0686], ["N", 0.5, 0.0, 0.0686], ["N", 0.6667, 0.3333, 0.0686], ["N", 0.8333, 0.6667, 0.0686], ["N", 0.8333, 0.1667, 0.0686], ["Ga", 0.0, 0.5, 0.1101], ["Ga", 0.1667, 0.8333, 0.1101], ["Ga", 0.0, 0.0, 0.1101], ["Ga", 0.1667, 0.3333, 0.1101], ["Ga", 0.3333, 0.6667, 0.1101], ["Ga", 0.3333, 0.1667, 0.1101], ["Ga", 0.5, 0.5, 0.1101], ["Ga", 0.6667, 0.8333, 0.1101], ["Ga", 0.5, 0.0, 0.1101], ["Ga", 0.6667, 0.3333, 0.1101], ["Ga", 0.8333, 0.6667, 0.1101], ["Ga", 0.8333, 0.1667, 0.1101], ["N", 0.1667, 0.6667, 0.1237], ["N", 0.3333, 1.0, 0.1237], ["N", 0.1667, 0.1667, 0.1237], ["N", 0.3333, 0.5, 0.1237], ["N", 0.5, 0.8333, 0.1237], ["N", 0.5, 0.3333, 0.1237], ["N", 0.6667, 0.6667, 0.1237], ["N", 0.8333, 1.0, 0.1237], ["N", 0.6667, 0.1667, 0.1237], ["N", 0.8333, 0.5, 0.1237], ["N", 0.0, 0.8333, 0.1237], ["N", 1.0, 0.3333, 0.1237], ["Ga", 0.1667, 0.6667, 0.1652], ["Ga", 0.3333, 1.0, 0.1652], ["Ga", 0.1667, 0.1667, 0.1652], ["Ga", 0.3333, 0.5, 0.1652], ["Ga", 0.5, 0.8333, 0.1652], ["Ga", 0.5, 0.3333, 0.1652], ["Ga", 0.6667, 0.6667, 0.1652], ["Ga", 0.8333, 1.0, 0.1652], ["Ga", 0.6667, 0.1667, 0.1652], ["Ga", 0.8333, 0.5, 0.1652], ["Ga", 0.0, 0.8333, 0.1652], ["Ga", 1.0, 0.3333, 0.1652], ["N", 0.0, 0.5, 0.1787], ["N", 0.1667, 0.8333, 0.1787], ["N", 0.0, 0.0, 0.1787], ["N", 0.1667, 0.3333, 0.1787], ["N", 0.3333, 0.6667, 0.1787], ["N", 0.3333, 0.1667, 0.1787], ["N", 0.5, 0.5, 0.1787], ["N", 0.6667, 0.8333, 0.1787], ["N", 0.5, 0.0, 0.1787], ["N", 0.6667, 0.3333, 0.1787], ["N", 0.8333, 0.6667, 0.1787], ["N", 0.8333, 0.1667, 0.1787], ["Ga", 0.0, 0.5, 0.2202], ["Ga", 0.1667, 0.8333, 0.2202], ["Ga", 0.0, 0.0, 0.2202], ["Ga", 0.1667, 0.3333, 0.2202], ["Ga", 0.3333, 0.6667, 0.2202], ["Ga", 0.3333, 0.1667, 0.2202], ["Ga", 0.5, 0.5, 0.2202], ["Ga", 0.6667, 0.8333, 0.2202], ["Ga", 0.5, 0.0, 0.2202], ["Ga", 0.6667, 0.3333, 0.2202], ["Ga", 0.8333, 0.6667, 0.2202], ["Ga", 0.8333, 0.1667, 0.2202], ["N", 0.1667, 0.6667, 0.2338], ["N", 0.3333, 1.0, 0.2338], ["N", 0.1667, 0.1667, 0.2338], ["N", 0.3333, 0.5, 0.2338], ["N", 0.5, 0.8333, 0.2338], ["N", 0.5, 0.3333, 0.2338], ["N", 0.6667, 0.6667, 0.2338], ["N", 0.8333, 1.0, 0.2338], ["N", 0.6667, 0.1667, 0.2338], ["N", 0.8333, 0.5, 0.2338], ["N", 0.0, 0.8333, 0.2338], ["N", 1.0, 0.3333, 0.2338], ["H", 0.3333, 1.0, 0.2554], ["H", 0.1667, 0.1667, 0.2554], ["H", 0.3333, 0.5, 0.2554], ["H", 0.5, 0.8333, 0.2554], ["H", 0.6667, 0.6667, 0.2554], ["H", 0.6667, 0.1667, 0.2554], ["H", 0.8333, 0.5, 0.2554], ["H", 0.0, 0.8333, 0.2554], ["H", 1.0, 0.3333, 0.2554], ["Si", 0.3908, 0.9485, 0.8436], ["O", 0.1393, 0.829, 0.6338], ["O", 0.8746, 0.4169, 0.9401], ["O", 0.8733, 0.196, 0.9615], ["Si", 0.8145, 0.5677, 0.7523], ["Si", 0.3315, 0.5137, 0.9472], ["Si", 0.641, 0.9074, 0.8577], ["O", 0.5935, 0.6089, 0.6822], ["O", 0.7196, 0.5115, 0.7814], ["Si", 0.2506, 0.3941, 0.651], ["N", 0.9405, 0.2518, 0.7429], ["N", 0.4428, 0.0397, 0.7506], ["O", 0.5206, 0.3445, 0.6896], ["O", 0.7006, 0.824, 0.7705], ["O", 0.7827, 0.0322, 0.8726], ["O", 0.6817, 0.422, 0.6276], ["O", 0.3101, 0.7728, 0.7249], ["Si", 0.1881, 0.9244, 0.8857], ["Si", 0.7376, 0.1329, 0.6626], ["Si", 0.0888, 0.0771, 0.8502], ["N", 0.3727, 0.5456, 0.9142], ["O", 0.865, 0.7854, 0.8028], ["O", 0.1609, 0.9093, 0.7298], ["O", 0.2531, 0.5261, 0.8186], ["O", 0.5384, 0.9688, 0.8541], ["O", 0.2412, 0.5975, 0.8709], ["O", 0.1492, 0.7632, 0.8869], ["O", 0.7361, 0.6279, 0.9631], ["O", 0.8133, 0.1358, 0.6926], ["Si", 0.6244, 0.6206, 0.9404], ["O", 0.9832, 0.6992, 0.9441], ["O", 0.5758, 0.7794, 0.8808], ["O", 0.6184, 0.7828, 0.6378], ["O", 0.4419, 0.6844, 0.7852], ["O", 0.4253, 0.0836, 0.9269], ["O", 0.327, 0.8977, 0.6795], ["O", 0.4241, 0.1334, 0.6518], ["O", 0.8872, 0.739, 0.7525], ["O", 0.9055, 0.2884, 0.851], ["O", 0.8759, 0.81, 0.9101], ["Si", 0.8591, 0.8468, 0.7711], ["O", 0.3635, 0.4271, 0.779], ["N", 0.1943, 0.2571, 0.7416], ["O", 0.708, 0.5264, 0.7257], ["O", 0.0373, 0.0023, 0.6331], ["Si", 0.5617, 0.2122, 0.7473], ["O", 0.6931, 0.2486, 0.726], ["O", 0.5264, 0.9698, 0.9614], ["O", 0.9414, 0.2574, 0.9055], ["O", 0.1975, 0.3946, 0.9632], ["Si", 0.304, 0.5316, 0.7854], ["O", 0.2774, 0.1301, 0.9654], ["O", 0.3502, 0.6741, 0.9651], ["O", 0.9406, 0.4067, 0.6982], ["Si", 0.9575, 0.5677, 0.9235], ["O", 0.968, 0.9235, 0.9614], ["N", 0.1538, 0.9605, 0.9195], ["N", 0.2599, 0.8708, 0.9626], ["O", 0.2908, 0.7851, 0.8346], ["Si", 0.7921, 0.4285, 0.6511], ["O", 0.4112, 0.9105, 0.6258], ["O", 0.1654, 0.4229, 0.6753], ["Si", 0.3318, 0.2871, 0.7603], ["N", 0.6664, 0.836, 0.8274], ["Si", 0.2069, 0.616, 0.8379], ["Si", 0.3069, 0.7506, 0.6908], ["Si", 0.3841, 0.2214, 0.6742], ["Si", 0.6565, 0.3719, 0.8007], ["O", 0.8741, 0.576, 0.8957], ["O", 0.3079, 0.2897, 0.6572], ["O", 0.4753, 0.2993, 0.7464], ["Si", 0.4873, 0.7152, 0.9091], ["O", 0.1508, 0.6404, 0.6814], ["O", 0.4264, 0.7147, 0.6806], ["Si", 0.4337, 0.9905, 0.6552], ["Si", 0.8187, 0.8282, 0.8313], ["O", 0.7956, 0.7204, 0.8585], ["N", 0.9612, 0.4723, 0.6414], ["O", 0.9226, 0.5014, 0.7542], ["O", 0.8654, 0.727, 0.6345], ["O", 0.0395, 0.5514, 0.835], ["O", 0.0636, 0.1826, 0.8699], ["O", 0.7672, 0.3934, 0.8258], ["Si", 0.9205, 0.1882, 0.8737], ["Si", 0.0247, 0.1426, 0.7414], ["O", 0.1682, 0.5018, 0.7662], ["O", 0.9452, 0.3509, 0.796], ["Si", 0.225, 0.6775, 0.8975], ["Si", 0.3708, 0.8217, 0.9494], ["Si", 0.0156, 0.8547, 0.6455], ["O", 0.0814, 0.9451, 0.8668], ["O", 0.4768, 0.5148, 0.9616], ["Si", 0.5189, 0.6694, 0.6606], ["O", 0.1078, 0.5739, 0.9202], ["N", 0.3823, 0.793, 0.9148], ["Si", 0.997, 0.4051, 0.7635], ["O", 0.1375, 0.3333, 0.6269], ["O", 0.9578, 0.0149, 0.7662], ["Si", 0.9145, 0.3954, 0.8264], ["O", 0.6058, 0.7581, 0.9362], ["O", 0.2446, 0.1638, 0.8372], ["N", 0.399, 0.044, 0.8151], ["O", 0.5506, 0.9433, 0.7928], ["Si", 0.3608, 0.1767, 0.814], ["O", 0.0335, 0.8711, 0.6799], ["O", 0.6341, 0.247, 0.7793], ["O", 0.8109, 0.1198, 0.6346], ["Si", 0.9928, 0.8506, 0.9342], ["Si", 0.8417, 0.2594, 0.7148], ["Si", 0.7971, 0.6693, 0.8905], ["O", 0.6506, 0.576, 0.9091], ["Si", 0.6506, 0.5047, 0.6931], ["Si", 0.5894, 0.8195, 0.7933], ["O", 0.0129, 0.0412, 0.7144], ["Si", 0.2784, 0.0177, 0.9442], ["O", 0.7855, 0.5258, 0.676], ["O", 0.7204, 0.2697, 0.6627], ["O", 0.5087, 0.3254, 0.8172], ["Si", 0.1176, 0.9839, 0.7044], ["Si", 0.567, 0.1237, 0.943], ["O", 0.6924, 0.1623, 0.9221], ["O", 0.2719, 0.1134, 0.6963], ["Si", 0.8548, 0.2613, 0.9323], ["O", 0.9429, 0.9923, 0.8335], ["O", 0.2709, 0.8364, 0.7751], ["O", 0.5947, 0.2379, 0.9666], ["O", 0.3402, 0.0033, 0.871], ["Si", 0.053, 0.4801, 0.6723], ["O", 0.5793, 0.0114, 0.6672], ["O", 0.2894, 0.1636, 0.784], ["Si", 0.2867, 0.8882, 0.7415], ["O", 0.3975, 0.5383, 0.6409], ["Si", 0.4234, 0.9714, 0.7843]]}, "structure_after_r2scan": {"lattice_angstrom": [[9.567, 5.524, 0.0], [-9.567, 5.524, 0.0], [0.0, 0.0, 47.174]], "sites_fractional": [["Ga", 0.9986, 0.4929, 0.6009], ["Ga", 0.1662, 0.8335, 0.596], ["Ga", 0.9984, 0.9957, 0.5953], ["Ga", 0.1601, 0.3309, 0.5902], ["Ga", 0.3375, 0.669, 0.5912], ["Ga", 0.3294, 0.1627, 0.5901], ["Ga", 0.5017, 0.5005, 0.591], ["Ga", 0.6658, 0.8281, 0.5999], ["Ga", 0.4955, 0.9942, 0.5928], ["Ga", 0.6721, 0.3421, 0.5934], ["Ga", 0.8392, 0.6666, 0.5974], ["Ga", 0.8313, 0.162, 0.5966], ["N", 0.1666, 0.6625, 0.5837], ["N", 0.3305, 0.9995, 0.5796], ["N", 0.1655, 0.1659, 0.5803], ["N", 0.3366, 0.5015, 0.5799], ["N", 0.5061, 0.8311, 0.5806], ["N", 0.4963, 0.3312, 0.581], ["N", 0.6691, 0.6654, 0.5828], ["N", 0.8286, 0.9934, 0.5827], ["N", 0.6634, 0.167, 0.5826], ["N", 0.8446, 0.5054, 0.5807], ["N", 0.0012, 0.8328, 0.5798], ["N", 0.99, 0.3293, 0.5805], ["Ga", 0.1639, 0.665, 0.541], ["Ga", 0.3319, 0.9984, 0.5389], ["Ga", 0.1649, 0.1652, 0.539], ["Ga", 0.3338, 0.5005, 0.5385], ["Ga", 0.5024, 0.8332, 0.5395], ["Ga", 0.5004, 0.3331, 0.5388], ["Ga", 0.6698, 0.6692, 0.5406], ["Ga", 0.8322, 0.9986, 0.5412], ["Ga", 0.6673, 0.1672, 0.5405], ["Ga", 0.8373, 0.5031, 0.5404], ["Ga", 0.9998, 0.833, 0.54], ["Ga", 0.9959, 0.3336, 0.54], ["N", 0.0, 0.5, 0.5261], ["N", 0.1667, 0.8333, 0.5261], ["N", 0.0, 0.0, 0.5261], ["N", 0.1667, 0.3333, 0.5261], ["N", 0.3333, 0.6667, 0.5261], ["N", 0.3333, 0.1667, 0.5261], ["N", 0.5, 0.5, 0.5261], ["N", 0.6667, 0.8333, 0.5261], ["N", 0.5, 0.0, 0.5261], ["N", 0.6667, 0.3333, 0.5261], ["N", 0.8333, 0.6667, 0.5261], ["N", 0.8333, 0.1667, 0.5261], ["Ga", 0.0, 0.5, 0.4847], ["Ga", 0.1667, 0.8333, 0.4847], ["Ga", 0.0, 0.0, 0.4847], ["Ga", 0.1667, 0.3333, 0.4847], ["Ga", 0.3333, 0.6667, 0.4847], ["Ga", 0.3333, 0.1667, 0.4847], ["Ga", 0.5, 0.5, 0.4847], ["Ga", 0.6667, 0.8333, 0.4847], ["Ga", 0.5, 0.0, 0.4847], ["Ga", 0.6667, 0.3333, 0.4847], ["Ga", 0.8333, 0.6667, 0.4847], ["Ga", 0.8333, 0.1667, 0.4847], ["N", 0.1667, 0.6667, 0.4711], ["N", 0.3333, 1.0, 0.4711], ["N", 0.1667, 0.1667, 0.4711], ["N", 0.3333, 0.5, 0.4711], ["N", 0.5, 0.8333, 0.4711], ["N", 0.5, 0.3333, 0.4711], ["N", 0.6667, 0.6667, 0.4711], ["N", 0.8333, 1.0, 0.4711], ["N", 0.6667, 0.1667, 0.4711], ["N", 0.8333, 0.5, 0.4711], ["N", 0.0, 0.8333, 0.4711], ["N", 1.0, 0.3333, 0.4711], ["Ga", 0.1667, 0.6667, 0.4296], ["Ga", 0.3333, 1.0, 0.4296], ["Ga", 0.1667, 0.1667, 0.4296], ["Ga", 0.3333, 0.5, 0.4296], ["Ga", 0.5, 0.8333, 0.4296], ["Ga", 0.5, 0.3333, 0.4296], ["Ga", 0.6667, 0.6667, 0.4296], ["Ga", 0.8333, 1.0, 0.4296], ["Ga", 0.6667, 0.1667, 0.4296], ["Ga", 0.8333, 0.5, 0.4296], ["Ga", 0.0, 0.8333, 0.4296], ["Ga", 1.0, 0.3333, 0.4296], ["N", 0.0, 0.5, 0.416], ["N", 0.1667, 0.8333, 0.416], ["N", 0.0, 0.0, 0.416], ["N", 0.1667, 0.3333, 0.416], ["N", 0.3333, 0.6667, 0.416], ["N", 0.3333, 0.1667, 0.416], ["N", 0.5, 0.5, 0.416], ["N", 0.6667, 0.8333, 0.416], ["N", 0.5, 0.0, 0.416], ["N", 0.6667, 0.3333, 0.416], ["N", 0.8333, 0.6667, 0.416], ["N", 0.8333, 0.1667, 0.416], ["Ga", 0.0, 0.5, 0.3745], ["Ga", 0.1667, 0.8333, 0.3745], ["Ga", 0.0, 0.0, 0.3745], ["Ga", 0.1667, 0.3333, 0.3745], ["Ga", 0.3333, 0.6667, 0.3745], ["Ga", 0.3333, 0.1667, 0.3745], ["Ga", 0.5, 0.5, 0.3745], ["Ga", 0.6667, 0.8333, 0.3745], ["Ga", 0.5, 0.0, 0.3745], ["Ga", 0.6667, 0.3333, 0.3745], ["Ga", 0.8333, 0.6667, 0.3745], ["Ga", 0.8333, 0.1667, 0.3745], ["N", 0.1667, 0.6667, 0.361], ["N", 0.3333, 1.0, 0.361], ["N", 0.1667, 0.1667, 0.361], ["N", 0.3333, 0.5, 0.361], ["N", 0.5, 0.8333, 0.361], ["N", 0.5, 0.3333, 0.361], ["N", 0.6667, 0.6667, 0.361], ["N", 0.8333, 1.0, 0.361], ["N", 0.6667, 0.1667, 0.361], ["N", 0.8333, 0.5, 0.361], ["N", 0.0, 0.8333, 0.361], ["N", 1.0, 0.3333, 0.361], ["H", 0.3333, 1.0, 0.3394], ["H", 0.1667, 0.1667, 0.3394], ["H", 0.3333, 0.5, 0.3394], ["H", 0.5, 0.8333, 0.3394], ["H", 0.6667, 0.6667, 0.3394], ["H", 0.6667, 0.1667, 0.3394], ["H", 0.8333, 0.5, 0.3394], ["H", 0.0, 0.8333, 0.3394], ["H", 1.0, 0.3333, 0.3394], ["Ga", 0.9981, 0.4989, 0.0036], ["Ga", 0.1763, 0.8366, 0.9983], ["Ga", 0.0034, 0.9946, 0.9969], ["Ga", 0.1695, 0.3362, 0.9991], ["Ga", 0.333, 0.6628, 0.0041], ["Ga", 0.3316, 0.1667, 0.001], ["Ga", 0.502, 0.5024, 0.001], ["Ga", 0.6684, 0.8351, 0.0048], ["Ga", 0.5034, 0.0024, 0.0018], ["Ga", 0.6606, 0.3236, 0.9998], ["Ga", 0.8285, 0.6678, 0.9965], ["Ga", 0.8389, 0.1704, 0.9986], ["N", 0.1657, 0.6659, 0.0136], ["N", 0.3388, 0.0039, 0.015], ["N", 0.1609, 0.166, 0.013], ["N", 0.3357, 0.4988, 0.0151], ["N", 0.5005, 0.8338, 0.0146], ["N", 0.4999, 0.3353, 0.0134], ["N", 0.6668, 0.6685, 0.0148], ["N", 0.8383, 0.0017, 0.0119], ["N", 0.6726, 0.1643, 0.0145], ["N", 0.8283, 0.4981, 0.0109], ["N", 0.0024, 0.8269, 0.0119], ["N", 0.0035, 0.3357, 0.0137], ["Ga", 0.1663, 0.6679, 0.0556], ["Ga", 0.3338, 0.0007, 0.0556], ["Ga", 0.165, 0.1663, 0.0544], ["Ga", 0.3334, 0.4986, 0.0559], ["Ga", 0.5001, 0.8341, 0.0563], ["Ga", 0.4995, 0.3332, 0.055], ["Ga", 0.6667, 0.6659, 0.0559], ["Ga", 0.836, 0.002, 0.0547], ["Ga", 0.6679, 0.1664, 0.0553], ["Ga", 0.8314, 0.5002, 0.0545], ["Ga", 0.0003, 0.8324, 0.0538], ["Ga", 0.0008, 0.3328, 0.0553], ["N", 0.0, 0.5, 0.0686], ["N", 0.1667, 0.8333, 0.0686], ["N", 0.0, 0.0, 0.0686], ["N", 0.1667, 0.3333, 0.0686], ["N", 0.3333, 0.6667, 0.0686], ["N", 0.3333, 0.1667, 0.0686], ["N", 0.5, 0.5, 0.0686], ["N", 0.6667, 0.8333, 0.0686], ["N", 0.5, 0.0, 0.0686], ["N", 0.6667, 0.3333, 0.0686], ["N", 0.8333, 0.6667, 0.0686], ["N", 0.8333, 0.1667, 0.0686], ["Ga", 0.0, 0.5, 0.1101], ["Ga", 0.1667, 0.8333, 0.1101], ["Ga", 0.0, 0.0, 0.1101], ["Ga", 0.1667, 0.3333, 0.1101], ["Ga", 0.3333, 0.6667, 0.1101], ["Ga", 0.3333, 0.1667, 0.1101], ["Ga", 0.5, 0.5, 0.1101], ["Ga", 0.6667, 0.8333, 0.1101], ["Ga", 0.5, 0.0, 0.1101], ["Ga", 0.6667, 0.3333, 0.1101], ["Ga", 0.8333, 0.6667, 0.1101], ["Ga", 0.8333, 0.1667, 0.1101], ["N", 0.1667, 0.6667, 0.1237], ["N", 0.3333, 1.0, 0.1237], ["N", 0.1667, 0.1667, 0.1237], ["N", 0.3333, 0.5, 0.1237], ["N", 0.5, 0.8333, 0.1237], ["N", 0.5, 0.3333, 0.1237], ["N", 0.6667, 0.6667, 0.1237], ["N", 0.8333, 1.0, 0.1237], ["N", 0.6667, 0.1667, 0.1237], ["N", 0.8333, 0.5, 0.1237], ["N", 0.0, 0.8333, 0.1237], ["N", 1.0, 0.3333, 0.1237], ["Ga", 0.1667, 0.6667, 0.1652], ["Ga", 0.3333, 1.0, 0.1652], ["Ga", 0.1667, 0.1667, 0.1652], ["Ga", 0.3333, 0.5, 0.1652], ["Ga", 0.5, 0.8333, 0.1652], ["Ga", 0.5, 0.3333, 0.1652], ["Ga", 0.6667, 0.6667, 0.1652], ["Ga", 0.8333, 1.0, 0.1652], ["Ga", 0.6667, 0.1667, 0.1652], ["Ga", 0.8333, 0.5, 0.1652], ["Ga", 0.0, 0.8333, 0.1652], ["Ga", 1.0, 0.3333, 0.1652], ["N", 0.0, 0.5, 0.1787], ["N", 0.1667, 0.8333, 0.1787], ["N", 0.0, 0.0, 0.1787], ["N", 0.1667, 0.3333, 0.1787], ["N", 0.3333, 0.6667, 0.1787], ["N", 0.3333, 0.1667, 0.1787], ["N", 0.5, 0.5, 0.1787], ["N", 0.6667, 0.8333, 0.1787], ["N", 0.5, 0.0, 0.1787], ["N", 0.6667, 0.3333, 0.1787], ["N", 0.8333, 0.6667, 0.1787], ["N", 0.8333, 0.1667, 0.1787], ["Ga", 0.0, 0.5, 0.2202], ["Ga", 0.1667, 0.8333, 0.2202], ["Ga", 0.0, 0.0, 0.2202], ["Ga", 0.1667, 0.3333, 0.2202], ["Ga", 0.3333, 0.6667, 0.2202], ["Ga", 0.3333, 0.1667, 0.2202], ["Ga", 0.5, 0.5, 0.2202], ["Ga", 0.6667, 0.8333, 0.2202], ["Ga", 0.5, 0.0, 0.2202], ["Ga", 0.6667, 0.3333, 0.2202], ["Ga", 0.8333, 0.6667, 0.2202], ["Ga", 0.8333, 0.1667, 0.2202], ["N", 0.1667, 0.6667, 0.2338], ["N", 0.3333, 1.0, 0.2338], ["N", 0.1667, 0.1667, 0.2338], ["N", 0.3333, 0.5, 0.2338], ["N", 0.5, 0.8333, 0.2338], ["N", 0.5, 0.3333, 0.2338], ["N", 0.6667, 0.6667, 0.2338], ["N", 0.8333, 1.0, 0.2338], ["N", 0.6667, 0.1667, 0.2338], ["N", 0.8333, 0.5, 0.2338], ["N", 0.0, 0.8333, 0.2338], ["N", 1.0, 0.3333, 0.2338], ["H", 0.3333, 1.0, 0.2554], ["H", 0.1667, 0.1667, 0.2554], ["H", 0.3333, 0.5, 0.2554], ["H", 0.5, 0.8333, 0.2554], ["H", 0.6667, 0.6667, 0.2554], ["H", 0.6667, 0.1667, 0.2554], ["H", 0.8333, 0.5, 0.2554], ["H", 0.0, 0.8333, 0.2554], ["H", 1.0, 0.3333, 0.2554], ["Si", 0.3962, 0.9564, 0.8436], ["O", 0.1454, 0.8473, 0.6332], ["O", 0.8708, 0.4207, 0.9393], ["O", 0.8709, 0.2002, 0.9611], ["Si", 0.8174, 0.575, 0.7525], ["Si", 0.3322, 0.5153, 0.9463], ["Si", 0.6453, 0.9168, 0.8575], ["O", 0.6013, 0.6243, 0.6832], ["O", 0.7219, 0.5181, 0.7813], ["Si", 0.2522, 0.4059, 0.6516], ["N", 0.9477, 0.2639, 0.7419], ["N", 0.4447, 0.0449, 0.7503], ["O", 0.5164, 0.3576, 0.687], ["O", 0.7045, 0.8345, 0.7699], ["O", 0.7882, 0.0392, 0.8723], ["O", 0.6882, 0.4355, 0.6262], ["O", 0.2988, 0.7776, 0.7248], ["Si", 0.1887, 0.9286, 0.8851], ["Si", 0.7402, 0.1446, 0.6623], ["Si", 0.0923, 0.0847, 0.85], ["N", 0.3773, 0.5512, 0.9136], ["O", 0.869, 0.7944, 0.8023], ["O", 0.1655, 0.9271, 0.7292], ["O", 0.2591, 0.5335, 0.8184], ["O", 0.5471, 0.9832, 0.8533], ["O", 0.2404, 0.6004, 0.8708], ["O", 0.1477, 0.7666, 0.8853], ["O", 0.7385, 0.6375, 0.9623], ["O", 0.8183, 0.151, 0.6918], ["Si", 0.6248, 0.6271, 0.9398], ["O", 0.982, 0.7044, 0.9432], ["O", 0.575, 0.7872, 0.8802], ["O", 0.6204, 0.7884, 0.6375], ["O", 0.447, 0.6916, 0.7841], ["O", 0.4245, 0.0843, 0.9261], ["O", 0.329, 0.9076, 0.6795], ["O", 0.4234, 0.1404, 0.6496], ["O", 0.8875, 0.746, 0.7517], ["O", 0.9135, 0.2961, 0.8507], ["O", 0.8775, 0.8172, 0.9092], ["Si", 0.8621, 0.8552, 0.7708], ["O", 0.3669, 0.4342, 0.7781], ["N", 0.1995, 0.261, 0.7401], ["O", 0.7101, 0.529, 0.7256], ["O", 0.03, 0.0069, 0.6328], ["Si", 0.5629, 0.2176, 0.7473], ["O", 0.6935, 0.2557, 0.7252], ["O", 0.5249, 0.9711, 0.9605], ["O", 0.9423, 0.265, 0.9054], ["O", 0.1988, 0.3943, 0.962], ["Si", 0.3089, 0.5392, 0.7853], ["O", 0.2801, 0.1351, 0.9644], ["O", 0.347, 0.6749, 0.9643], ["O", 0.9392, 0.4192, 0.6977], ["Si", 0.9546, 0.5718, 0.923], ["O", 0.9703, 0.9316, 0.9606], ["N", 0.1539, 0.9649, 0.9187], ["N", 0.2577, 0.8724, 0.9617], ["O", 0.3019, 0.792, 0.8343], ["Si", 0.7938, 0.4391, 0.6509], ["O", 0.4116, 0.9136, 0.6258], ["O", 0.1551, 0.4125, 0.6764], ["Si", 0.335, 0.2933, 0.76], ["N", 0.6713, 0.8466, 0.8269], ["Si", 0.2122, 0.6229, 0.8378], ["Si", 0.3112, 0.7617, 0.6912], ["Si", 0.3822, 0.2312, 0.6716], ["Si", 0.6604, 0.3784, 0.8008], ["O", 0.8734, 0.581, 0.8949], ["O", 0.3079, 0.2952, 0.6516], ["O", 0.4755, 0.3031, 0.7448], ["Si", 0.4877, 0.7214, 0.9086], ["O", 0.1656, 0.6455, 0.678], ["O", 0.4408, 0.738, 0.6826], ["Si", 0.4345, 0.9982, 0.6549], ["Si", 0.8233, 0.8381, 0.831], ["O", 0.7984, 0.7285, 0.8579], ["N", 0.9618, 0.4792, 0.6411], ["O", 0.9262, 0.509, 0.7537], ["O", 0.8709, 0.7317, 0.6336], ["O", 0.0455, 0.5604, 0.8336], ["O", 0.0674, 0.1887, 0.8703], ["O", 0.7724, 0.3992, 0.8253], ["Si", 0.9249, 0.1954, 0.8738], ["Si", 0.0285, 0.1517, 0.7408], ["O", 0.1734, 0.5097, 0.7658], ["O", 0.9493, 0.3567, 0.7957], ["Si", 0.2223, 0.6818, 0.897], ["Si", 0.3689, 0.8235, 0.9488], ["Si", 0.0164, 0.8628, 0.6456], ["O", 0.0845, 0.9502, 0.8655], ["O", 0.4786, 0.5191, 0.9609], ["Si", 0.5248, 0.6845, 0.6624], ["O", 0.1043, 0.5778, 0.9193], ["N", 0.3795, 0.7953, 0.9142], ["Si", 0.002, 0.414, 0.7636], ["O", 0.1501, 0.3744, 0.6256], ["O", 0.9626, 0.022, 0.765], ["Si", 0.9204, 0.4026, 0.8262], ["O", 0.6069, 0.7653, 0.9355], ["O", 0.247, 0.1729, 0.8366], ["N", 0.4005, 0.0504, 0.815], ["O", 0.5506, 0.9487, 0.792], ["Si", 0.3638, 0.1839, 0.814], ["O", 0.0332, 0.8777, 0.6798], ["O", 0.6371, 0.255, 0.7788], ["O", 0.8142, 0.1312, 0.6343], ["Si", 0.9928, 0.8564, 0.9336], ["Si", 0.8447, 0.2706, 0.715], ["Si", 0.7976, 0.6758, 0.89], ["O", 0.6507, 0.5836, 0.9083], ["Si", 0.6512, 0.5136, 0.6934], ["Si", 0.5928, 0.8275, 0.7931], ["O", 0.0108, 0.0514, 0.7129], ["Si", 0.278, 0.0208, 0.9435], ["O", 0.7837, 0.5351, 0.6753], ["O", 0.7178, 0.2782, 0.6611], ["O", 0.512, 0.3327, 0.8166], ["Si", 0.1168, 0.9952, 0.7038], ["Si", 0.5658, 0.1253, 0.9424], ["O", 0.6912, 0.165, 0.9214], ["O", 0.266, 0.1249, 0.693], ["Si", 0.8526, 0.2653, 0.9319], ["O", 0.9483, 0.0025, 0.8325], ["O", 0.2677, 0.8451, 0.7752], ["O", 0.5946, 0.241, 0.9657], ["O", 0.3418, 0.0071, 0.8709], ["Si", 0.054, 0.4841, 0.6723], ["O", 0.5821, 0.022, 0.6661], ["O", 0.2947, 0.1709, 0.7836], ["Si", 0.2849, 0.8982, 0.7419], ["O", 0.3971, 0.554, 0.6441], ["Si", 0.4232, 0.9769, 0.7843]]}, "definitions": "The barrier for holes is the channel's valence edge less the insulator's, and that for electrons is the insulator's conduction edge less the channel's. By our own rule, the glass's valence edge passes over one filled level for every 20 anions, which in oxides usually puts it 0.2 to 0.7 eV under the highest, and with nitrogen can put it further. Its conduction edge passes over up to as many empty levels that are spread over fewer than ten atoms.", "run_times": ["r²SCAN and HSE06 on the channel's crystal (4 atoms): 11 s on 16 vCPUs (Intel Xeon).", "melt, quench and vibrations of the glass with PET-MAD, 6 runs (119 atoms): 1,652 to 2,579 s each on 4 vCPUs (AMD EPYC).", "r²SCAN relaxation of the glass in the DFT code, 6 runs (119 atoms): 101 to 241 s each on 16 vCPUs (AMD EPYC, Intel Xeon).", "levels of the glass in the DFT code, once with HSE06 and twice with dielectric-dependent PBE0, 6 runs (119 atoms): 208 to 285 s each on 16 vCPUs (AMD EPYC).", "melt and quench of the insulator on the channel with PET-MAD, 10 runs (301 atoms): 789 to 1,526 s each on 16 vCPUs (AMD EPYC, Intel Xeon).", "r²SCAN relaxation of the stack in the DFT code, 10 runs (391 atoms): 359 to 948 s each on 16 vCPUs (AMD EPYC, Intel Xeon)."]}